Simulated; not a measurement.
{"material": "amorphous Zr₇₇Ni₉P₈Ta₆", "nominal_atomic_percent": {"Ni": 9.0, "P": 8.0, "Ta": 6.0, "Zr": 77.0}, "how_its_cells_were_made": "The learned potential PET-MAD-S 1.6 cooled 6 melts of about 100 atoms (starting temperature 2300 to 2500 K) at 25 to 28 K/ps, with its pressure corrected to DFT's, to 45% of their starting temperature, and then to 300 K in a few ps. VASP, in r²SCAN at one k-point, without spin, then relaxed each glass's atoms and volume at 0 K. So fast a quench leaves more disorder than a real glass has, and the composition may really crystallise or unmix.", "cell": "Number 6 of 6. One cell's values scatter about the glass's.", "atoms_in_the_cell": {"Ni": 9, "P": 8, "Ta": 6, "Zr": 77}, "structure": {"method": "A learned potential's quench, relaxed in r²SCAN by VASP.", "cubic_cell_side_angstrom": 12.769, "positions_angstrom": {"Ni": [[7.23, 7.37, 10.13], [9.62, 11.97, 4.43], [5.27, 10.74, 10.28], [6.03, 2.75, 11.95], [5.82, 5.09, 10.09], [3.92, 4.6, 6.81], [8.83, 2.44, 11.68], [5.44, 0.33, 5.23], [6.36, 4.06, 7.7]], "P": [[10.68, 2.36, 5.67], [10.38, 9.99, 1.3], [9.42, 1.67, 9.28], [0.8, 1.48, 12.46], [10.04, 6.28, 3.85], [0.27, 11.2, 11.26], [9.8, 0.78, 0.35], [1.9, 9.18, 8.45]], "Ta": [[8.13, 2.43, 1.21], [3.91, 1.33, 2.68], [10.36, 8.82, 8.88], [5.8, 0.74, 0.74], [10.04, 7.35, 6.41], [2.43, 7.39, 12.2]], "Zr": [[3.89, 3.48, 9.34], [0.36, 2.76, 4.88], [11.57, 2.8, 0.56], [4.74, 0.42, 10.45], [2.71, 10.14, 10.78], [11.75, 5.78, 9.04], [6.42, 3.36, 5.26], [3.4, 3.09, 4.85], [10.34, 3.95, 10.54], [2.57, 6.61, 9.52], [1.01, 1.27, 2.43], [0.31, 9.48, 0.48], [12.0, 12.26, 0.8], [0.01, 8.42, 10.45], [5.21, 7.76, 11.41], [3.14, 8.6, 3.9], [12.76, 7.74, 7.31], [8.97, 3.65, 7.32], [4.57, 6.71, 1.54], [11.79, 2.35, 8.13], [7.44, 11.04, 4.9], [5.5, 6.35, 7.93], [11.41, 0.74, 10.81], [8.45, 11.68, 1.76], [2.71, 12.28, 0.32], [9.11, 8.84, 3.73], [2.6, 0.16, 5.07], [9.12, 3.66, 3.91], [4.91, 11.51, 2.83], [4.77, 9.08, 8.59], [1.37, 7.14, 2.03], [3.9, 4.95, 12.01], [4.58, 10.66, 5.77], [0.94, 3.56, 10.6], [7.51, 6.15, 2.51], [7.83, 5.93, 5.53], [2.3, 4.23, 1.81], [8.16, 8.56, 0.3], [8.61, 0.91, 6.22], [1.21, 10.21, 5.9], [7.86, 9.02, 7.36], [1.74, 0.57, 10.18], [10.49, 1.18, 3.08], [3.43, 9.41, 0.98], [4.86, 1.53, 7.33], [1.45, 4.69, 7.42], [8.57, 6.09, 8.7], [5.96, 10.74, 12.68], [7.0, 1.09, 3.47], [1.61, 5.6, 4.56], [3.38, 2.27, 12.51], [9.94, 7.14, 11.28], [10.43, 10.49, 11.44], [11.43, 4.97, 5.91], [6.35, 9.06, 2.47], [7.73, 9.82, 10.22], [12.7, 5.75, 12.44], [3.17, 11.66, 8.03], [1.78, 1.65, 7.37], [6.48, 11.89, 8.12], [5.99, 8.2, 5.26], [9.56, 11.81, 8.63], [12.16, 0.06, 5.94], [3.08, 7.57, 6.53], [12.27, 7.87, 4.37], [12.61, 11.09, 8.67], [11.74, 10.8, 3.42], [7.89, 0.02, 11.29], [12.16, 4.85, 2.76], [4.7, 5.8, 4.38], [9.62, 4.92, 0.82], [10.73, 10.16, 6.17], [10.9, 7.47, 1.54], [1.81, 11.01, 2.81], [5.51, 3.7, 1.97], [6.94, 2.52, 9.58], [7.24, 5.12, 12.08]]}}, "density": {"method": "The volume that VASP's r²SCAN gave after the learned potential's quench.", "known_error": "Against 31 measured amorphous metals it was 3% high on average, and its root-mean-square error in a change was 9%.", "g_per_cm3": 7.09}, "resistivity": {"method": "Calculated by the Kubo–Greenwood formula, in r²SCAN without spin, by our plane-wave PAW DFT code, at 500 eV on a shifted 3×3×3 mesh. The formula's delta function is broadened to a half-width of 0.1 eV at 1/e of its height. The conductivity is averaged over the axes. The structure is VASP's relaxed one, with no thermal motion, so the temperature enters only by the Fermi function. Spin–orbit coupling, localisation beyond the cell, and a real sample's impurities, voids and surfaces are left out.", "known_error": "It narrowly missed our bar on 93 measured amorphous metals with under 40% of Mn, Fe and Co. It was about 10% low on average, and the root-mean-square error of the logarithm was 26% (32% among films), against 53% for one constant. By a split made afterwards, the 71 that are based on transition metals give 21% against 28%, with 83% of clearly different pairs in the right order, where our bar is 85%. All ten that measure over 300 µΩ cm came out at 0.4 to 0.7 of that. Only one of the 93 held nitrogen, and none was a boride or phosphide of an early transition metal.", "cautions": ["Some of these results are doubtful; see the notes after them."], "at_300_k_microohm_cm": 163.0, "at_other_broadenings_microohm_cm": {"0.05 eV": 163.0, "0.2 eV": 160.0, "0.4 eV": 151.0}, "notes_on_the_results": {"cautions": ["In this cell, the program found no broadening at which the conductivity is level at 300 K.", "Among the checked alloys that were calculated at 100 to 200 µΩ cm, one constant did as well as this method (22%), so a small difference from another such alloy may not be real."]}}, "density_of_states": {"method": "Our sums over the same levels, in r²SCAN without spin, by our plane-wave PAW DFT code, each broadened by exp(−x²/s²) with s = 0.15 eV, and counting both spins.", "known_error": "It wasn't checked against measurements. A measured Sommerfeld coefficient is larger than the bare one, by the electrons' coupling to vibrations and spins.", "at_the_fermi_level_per_ev_and_atom": 1.0}, "run_times": ["r²SCAN ground state and Kubo–Greenwood sums in our DFT code (100 atoms): 412 s on 16 vCPUs (AMD EPYC)."]}